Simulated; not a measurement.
{"formula": "Ba5Al3F19", "space_group": "I4/m", "property": "relaxed structure and formation energy", "method": {"name": "r²SCAN", "program": "dft", "known_error": "On oxides and halides in our tests, it missed measured formation enthalpies by 0.07 eV per atom and volumes by 1% on average. Its competing phases and elements may have used any of our builds. Put on one zero, their energies agreed within 0.13 meV per atom in nine of ten, but about one magnetic run in fifty ended in another state."}, "notes": ["The hull is built from a list of measured and predicted phases of these elements, in the same method. Most of those were relaxed by a learned potential and then loosely by DFT, which in a few left the potential's cell as it was.", "A label such as Ba1 counts that element's sites, in the structure's order.", "The formation energy is relative to bcc Ba, fcc Al and F₂ molecules.", "Our list of phases has no other structure of this formula, so none was compared.", "The gap of a halide in r²SCAN is typically 25 to 35% too narrow, by our tests."], "caution": "Some of these results are doubtful; see the notes after them.", "values": {"formation_energy_eV_per_atom": -4.098, "energy_above_hull_meV_per_atom": 13, "cohesive_energy_eV_per_atom": 5.49, "band_gap_eV": 7.94, "gap_is_direct": false, "least_direct_gap_eV": 7.97, "density_g_per_cm3": 4.72, "volume_Å3_per_atom": 14.7, "magnetic_order": "none", "dimensions_of_bonding": 3, "is_polar": false, "nearest_neighbours_Å": {"Al–F": 1.78, "Ba–F": 2.49, "F–F": 2.49}, "neighbours": {"Ba1": "12 F (4 at 2.68, 4 at 2.76 and 4 at 3.22 Å) [distorted BaF₁₂ cuboctahedron]", "Ba2": "10 F at 2.49 to 3.11 Å [1 more F at 3.21 Å]", "Ba3": "11 F (7 at 2.65 to 2.79 and 4 at 3.17 to 3.18 Å) [1 more F at 3.72 Å]", "Al1 and Al2": "6 F at 1.78 to 1.89 Å [AlF₆ octahedron, angles 87 to 93°]", "F1 and F2": "2 Al at 1.85 to 1.89 Å (180° apart)", "F3": "1 F at 2.49 Å and 4 Ba (1 at 2.49, 1 at 2.72 and 2 at 2.76 Å)", "F4 and F6": "1 Al at 1.78 to 1.80 Å and 3 Ba at 2.68 to 3.11 Å", "F5": "1 Al at 1.79 Å and 2 Ba at 2.62 and 2.65 Å", "F7": "1 Al at 1.83 Å and 3 Ba (1 at 2.65, 1 at 2.84 and 1 at 3.22 Å)", "F8": "1 Al at 1.81 Å and 3 Ba (1 at 2.68, 1 at 3.17 and 1 at 3.18 Å)"}, "shortest_distances_of_other_pairs_Å": {"Ba–Al": 3.64, "Al–Al": 3.69, "Ba–Ba": 3.74}, "lowest_mixture_of_other_formulas": [{"formula": "Ba3Al2F12", "space_group": "Pnnm", "share_of_atoms": 0.944, "formation_energy_eV_per_atom": -4.107, "structure_is_from": "the Materials Project"}, {"formula": "BaF2", "space_group": "Fm-3m", "share_of_atoms": 0.056, "formation_energy_eV_per_atom": -4.183, "structure_is_from": "the Materials Project"}], "energy_above_that_mixture_meV_per_atom": 13}, "structure": {"cell": {"a": 14.568, "c": 7.481}, "sites": [["Ba", "4d", 0, 0.5, 0.25], ["Ba", "8h", 0.0542, 0.2138, 0], ["Ba", "8h", 0.26, 0.4136, 0], ["Al", "4e", 0, 0, 0.2533], ["Al", "8h", 0.1775, 0.6579, 0], ["F", "2a", 0, 0, 0], ["F", "2b", 0, 0, 0.5], ["F", "8h", 0.0754, 0.3833, 0], ["F", "8h", 0.1232, 0.5471, 0], ["F", "8h", 0.233, 0.2339, 0], ["F", "16i", 0.0497, 0.8884, 0.2413], ["F", "16i", 0.0949, 0.6956, 0.1688], ["F", "16i", 0.114, 0.2432, 0.3338]], "relaxed_in": "r²SCAN", "before_relaxation": {"source": "a calculated one from the Materials Project", "space_group": "I4/m", "cell": {"a": 14.833, "c": 7.568}, "sites": [["Ba", "4d", 0, 0.5, 0.25], ["Ba", "8h", 0.057, 0.2147, 0], ["Ba", "8h", 0.259, 0.4155, 0], ["Al", "4e", 0, 0, 0.2525], ["Al", "8h", 0.1757, 0.6585, 0], ["F", "2a", 0, 0, 0], ["F", "2b", 0, 0, 0.5], ["F", "8h", 0.0794, 0.3837, 0], ["F", "8h", 0.1178, 0.5499, 0], ["F", "8h", 0.2354, 0.236, 0], ["F", "16i", 0.0495, 0.889, 0.2408], ["F", "16i", 0.0945, 0.6986, 0.1675], ["F", "16i", 0.1117, 0.2474, 0.3338]]}}, "notes_on_the_results": {"notes": ["A learned potential took the relaxation's first steps, and DFT finished it. Its relaxation looked for no distortion of lower symmetry, except any that an order of spins or orbitals brings. A separate calculation of its harmonic phonons, in the same method, gave an imaginary mode. That may mean that the crystal would distort at 0 K. These values are for the structure as given.", "Through its 12 F, Ba1 shares faces with 6 Ba, and edges with 4 Ba and 4 Al. Through its 10 F, Ba2 shares faces with 2 Ba, edges with 7 Ba and 3 Al, and corners with 3 Al. Through its 11 F, Ba3 shares faces with 4 Ba and 2 Al, edges with 5 Ba, and corners with 4 Al. Through its 6 F, Al1 shares edges with 4 Ba, and corners with 4 Ba and 2 Al (Al–F–Al 180°). Through its 6 F, Al2 shares faces with 2 Ba, edges with 3 Ba, and corners with 5 Ba.", "The relaxed crystal is itself among the listed phases, one from the Materials Project, and the Materials Project or the COD lists a sample in its space group.", "No moments survive from a start with parallel spins.", "The band gap is indirect, from the zone-boundary point k = (0.5, 0, 0.5) to Γ. The least direct gap lies at Γ. Here k is in the reciprocal axes of the conventional cell."]}, "run_times": {"relaxation_and_ground_state": ["The learned potential PET-MAD, first guess at the structure, which DFT may not use (54 atoms): 23 s on 4 vCPUs (AMD EPYC).", "r²SCAN single point, 2 runs (54 atoms): 16 s (45 k-points) and 20 s (3×3×3 k-mesh, spin-polarised) on 16 vCPUs (AMD EPYC).", "r²SCAN relaxation (54 atoms, 3×3×3 k-mesh, 6 steps): 20 s on 16 vCPUs (AMD EPYC).", "r²SCAN single point with band energies, 2 runs (54 atoms, 3×3×3 k-mesh): 30 s (bands at 36 k-points) and 40 s (bands at 39 k-points) on 16 vCPUs (AMD EPYC).", "Together these used 35 vCPU-minutes."]}}